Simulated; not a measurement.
{"property": "formation energy and charge levels of a defect in a 2D semiconductor or insulator", "host": "monolayer WS₂ (2H) under 2% biaxial tension", "formula": "WS2", "defect": "Se on a site of S", "symbol": "Se_S", "series": ["Atoms on a site of S, in monolayer WS₂ under 2% biaxial tension, with what is put in changing", "Se_S in monolayer WS₂, with the biaxial strain changing"], "method": "Plane-wave PAW DFT in our DFT code, on a free-standing monolayer that repeats only in its plane, with no symmetry and no vibrations. r²SCAN+rVV10 made 49 rough relaxations in a cell of 48 sites at one k-point, from different sites, remade bonds, random moves and net spins, and from the lowest neutral shapes among 120 relaxations in a learned potential. The search had no starts from the learned potential PET-MAD. In 3,051 other cases its starts gave a neutral form over 0.1 eV (4% of a typical gap) below the other first starts' in 1.0%, and such a form of another defect in 2.4%. That test covered only neutral states. r²SCAN+rVV10 relaxed the lowest few at each charge in the main cell of 108 sites at Γ, and HSE06, which has no dispersion here, relaxed the lowest few of those, and each charge's shape at the next. r²SCAN+rVV10 also tried HSE06's lowest. rev-vdW-DF2 relaxed only r²SCAN+rVV10's lowest, or failing that HSE06's. Each of these three functionals has its own lattice, which is strained and held. Forces were brought under 0.025 eV/Å. The charges from −2 to +2 were tried. The screened hybrid is a single point on HSE06's structure. It is r²SCAN with a share of exact exchange that follows the sheet's calculated screening, from 6% at short range to 100% at long range. Spin–orbit coupling is only in the values that name it, which are single points with any moment along the normal. Each listed charge's lowest state in the main cell was tested by our DFT code's search for lower electronic states. A charged cell is corrected to a lone defect by our own form of the dielectric-slab correction (after Komsa and others, Phys. Rev. X 4, 031044), with r²SCAN+rVV10's static polarisabilities and the far atoms' potentials.", "lab_check_and_known_error": "This kind missed its lab check for levels, sites and ionisation energies, and passed it for the type of doping. The levels were measured by tunnelling in Mo and W dichalcogenides on substrates, while these sheets are free, and are themselves uncertain by 0.1 to 0.35 eV. With spin–orbit shifts added, HSE06's one-electron levels missed 21 measured depths by 0.30 eV on average (14% of the gap, against a mark of 10%), mostly by being shallower, and ordered 87% of clearly different pairs rightly. Its charge transition levels missed 12 by 0.29 eV (15%), the screened hybrid's by 0.27 (14%), and both ordered only 55% rightly. HSE06 had the measured type of doping in 24 of 26 cases, and the site, shape or spin in 10 of 14, some of them measured on thicker crystals, and two hosts' ionisation energies missed by 3% on average. Before doubtful measurements were set aside those were 25 of 29, 10 of 15 and, for three hosts, 6%. No formation energy was checked against a measurement. In r²SCAN+rVV10, and mostly in Mo and W dichalcogenides, a cell about twice as large moved formation energies and levels by 0.02 eV on average (under 1% of the mean energy or gap), though a shallow carrier's can move by 0.2. In that functional VASP repeated 49 formation energies to 0.02 eV on average (0.7% of their mean size), and 99 levels to under 0.01 eV (0.3% of the gap). In 59 cases from across this kind, a search with three times the starts found an HSE06 state that was over 0.1 eV lower (4% of a typical gap) at 10 of 195 charges, by up to 0.85 eV, though at none in a Mo or W dichalcogenide.", "definitions": "A defect counts as named while its guests stay near their sites and no other atom leaves its own by most of a bond. Other defects of the same atoms, such as swaps, weren't searched in full. Charge transition levels are thermodynamic, between the lowest shapes and spins found at each charge, and include the weakly screened energy of charging a sheet in vacuum. Of the band gaps, only the screened hybrid's and G₀W₀'s have that energy too, so a level just beyond another method's edge (a negative depth) can be inside a free sheet's gap. The screened hybrid's depths can be a few tenths of an eV too large, as its gap is mostly wider than G₀W₀'s and lacks spin–orbit coupling. A substrate or a dielectric would narrow the gap, and make donors and acceptors shallower. A carrier spreads over the cell if its mean weight on the outer half of the atoms is over 60% of that on all. A charge that is only such a carrier isn't counted, and a method that doesn't hold a charge has no value for its levels. A defect that is positive at mid-gap acts as a donor, and one that is negative as an acceptor, while a neutral one may still be a deep trap. There two charges are given where a level lies within 0.1 eV, and a neutral defect's spread carrier counts as given up. The screening length is 2π times the in-plane polarisability. One-electron levels are Kohn–Sham eigenvalues above that method's valence band, aligned by the far atoms with no charge correction. They're among the ten bands on either side of the last filled one, less those that spread over the cell. Without spin or spin–orbit coupling each holds two electrons. HSE06's solid reservoirs have r²SCAN+rVV10's cells, which are scaled to its own minimum unless they hold layers, chains or molecules. In a limit that is rich in one of the host's elements, the monolayer sets the other's, and no further compound is considered. A method in which the monolayer is unstable against its elements has no such limits. Heights count from the bent sheet, and nearest atoms are in Å from the defect's middle, with z along the normal. Moments are Hirshfeld's. A small v is a vacancy.", "notes": ["At the charge +2, r²SCAN+rVV10 didn't hold a further hole at the defect.", "At the charge +1, r²SCAN+rVV10 didn't hold a further hole at the defect.", "At the charge -1, r²SCAN+rVV10 didn't hold a further electron at the defect.", "At the charge -2, r²SCAN+rVV10 didn't hold a further electron at the defect."], "host_values": {"lattice_constants_Å": {"HSE06": [3.222], "r²SCAN+rVV10": [3.233], "rev-vdW-DF2": [3.237]}, "bonds_in_HSE06_Å": {"W–S": [2.41]}, "band_gap_eV": {"HSE06": 1.87, "screened hybrid": 2.42, "r²SCAN+rVV10": 1.47, "rev-vdW-DF2": 1.45, "r²SCAN+rVV10 with spin–orbit coupling": 1.43}, "valence_band_from_the_vacuum_eV": {"HSE06": -6.02, "screened hybrid": -6.32, "r²SCAN+rVV10": -5.82, "rev-vdW-DF2": -5.87, "r²SCAN+rVV10 with spin–orbit coupling": -5.79}, "static_screening_length_in_r²SCAN+rVV10_Å": 39.2, "formation_energy_eV_per_formula_unit": {"HSE06": -2.7, "r²SCAN+rVV10": -2.51, "rev-vdW-DF2": -2.45}}, "formation_energy_when_neutral_eV": {"from solid Se (P3_121) and α-S": {"HSE06": 0.32, "r²SCAN+rVV10": 0.39, "rev-vdW-DF2": 0.43}, "on the two limits": "They are lower bounds, since a guest's own compounds with the host's elements may form first, which can raise them by several eV.", "W-rich, with Se from solid Se (P3_121)": {"HSE06": -1.03, "r²SCAN+rVV10": -0.87, "rev-vdW-DF2": -0.8}, "S-rich, with Se from solid Se (P3_121)": {"HSE06": 0.32, "r²SCAN+rVV10": 0.39, "rev-vdW-DF2": 0.43}}, "charge_with_the_Fermi_level_at_mid_gap": {"HSE06": "0", "screened hybrid": "0", "r²SCAN+rVV10": "0", "rev-vdW-DF2": "0"}, "charges_stable_within_the_gap": {"HSE06": [0], "screened hybrid": [0]}, "charge_transition_levels": [], "agreement_of_the_methods": "HSE06, r²SCAN+rVV10 and rev-vdW-DF2 agree on the sign of the formation energy from the elements, and span 0.11 eV, or 26% of the largest. HSE06, screened hybrid, r²SCAN+rVV10 and rev-vdW-DF2 agree on its charge at mid-gap.", "states": [{"charge": 0, "method": "HSE06", "net_spin_μB": 0, "structure": "One Se lies 0.17 Å outwards from a site of S, with 3 W at 2.53 Å.", "Bader_charges_e": ["Se -0.54"], "one_electron_levels_in_the_gap_eV": {"HSE06": [], "r²SCAN+rVV10 with spin–orbit coupling": []}, "nearest_atoms": ["Se 0.00 0.00 1.73", "W 0.00 -1.88 0.03", "W -1.63 0.94 0.03", "W 1.63 0.94 0.03", "S 0.00 0.00 -1.47", "S 1.62 -2.81 1.56", "S 3.25 0.00 1.56", "S -1.62 2.81 1.56", "S 1.62 2.81 1.56", "S -3.25 0.00 1.55", "S -1.62 -2.81 1.56"]}], "run_times": ["r²SCAN+rVV10 single point in our DFT code (48 atoms): 14 s on 4 vCPUs (AMD EPYC).", "r²SCAN+rVV10 rough relaxations of the search, up to eight in turn, in our DFT code, 13 runs (48 atoms): 26 to 564 s each on 4 vCPUs (AMD EPYC, AMD EPYC 9755).", "relaxations with a learned potential, and not DFT (48 atoms): 7 s on one shared H100.", "r²SCAN+rVV10 single point in our DFT code, 3 runs (108 atoms): 24 to 61 s each on 16 vCPUs (AMD EPYC, AMD EPYC 9755, Intel Xeon 6975P-C).", "r²SCAN+rVV10 relaxation in our DFT code, 7 runs (108 atoms): 73 to 270 s each on 16 vCPUs (AMD EPYC 9755, Intel Xeon 6975P-C).", "HSE06 single point in our DFT code (108 atoms): 12 s on one H200.", "HSE06 relaxation in our DFT code (108 atoms): 22 s on one H100.", "HSE06 search for a lower electronic state in our DFT code (108 atoms): 40 s on one H100.", "r²SCAN+rVV10 search for a lower electronic state in our DFT code (108 atoms): 499 s on 16 vCPUs (AMD EPYC 9755).", "screened hybrid single point in our DFT code (108 atoms): 218 s on 32 vCPUs (AMD EPYC).", "screened hybrid single point with a search for a lower electronic state in our DFT code (108 atoms): 34 s on one H100.", "rev-vdW-DF2 single point in our DFT code (108 atoms): 20 s on 16 vCPUs (AMD EPYC).", "rev-vdW-DF2 relaxation with a search for a lower electronic state in our DFT code (108 atoms): 84 s on 16 vCPUs (AMD EPYC 9755).", "r²SCAN+rVV10 spin–orbit single point in our DFT code (108 atoms): 127 s on 32 vCPUs (Intel Xeon).", "r²SCAN+rVV10 spin–orbit single point with a search for a lower electronic state in our DFT code (108 atoms): 16 s on one H100."]}